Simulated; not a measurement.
{"formula": "In2BiAs", "space_group": "I-42d", "property": "plasma frequency and Fermi velocity", "method": {"name": "r²SCAN+rVV10", "program": "The DFT code and BoltzTraP2 26.3.1", "known_error": "In our tests on 28 metals, its plasma frequencies missed the measured ones by 13% in the median and were mostly too high, most of all in the magnets Fe and FeSn, at 1.7 and 2.6 times the measured."}, "caution": "Some of these results are doubtful; see the notes after them.", "structure": {"cell": {"a": 6.406, "c": 12.705}, "sites": [["In", "8d", 0.2818, 0.25, 0.125], ["Bi", "4a", 0, 0, 0], ["As", "4b", 0, 0, 0.5]], "relaxed_in": "r²SCAN+rVV10", "starting_structure": "a calculated one from the Alexandria database"}, "values": {"plasma_frequency_eV": null, "rms_fermi_velocity_1e5_m_per_s": null, "resistivity_times_mean_free_path_1e-16_ohm_m2": null}, "ground_state": {"method": "r²SCAN+rVV10", "program": "dft", "energy_above_hull_meV_per_atom": 20, "magnetic_order": "none"}, "notes_on_the_results": {"notes": ["BoltzTraP2 interpolated the bands from 9866 irreducible k-points. The sums over the Fermi surface are at 300 K, without spin–orbit coupling. The plasma frequency is Drude's, unscreened. All electrons are taken to have one mean free path λ, which isn't calculated. Correlations that make electrons heavier are left out. The figures below failed a check, so they are only a guide, and aren't given as values.", "The plasma frequency is 0.19 eV in the ab plane and 0.24 along c, with a root mean square of 0.21. The root-mean-square velocity is 3.95 × 10⁵ m/s.", "The resistivity times λ is 6200 × 10⁻¹⁶ Ω m² in the ab plane and 4100 along c, with a harmonic mean of 5300. A product of over 999 isn't given as a value, since it is only rough, and the k-mesh's noise can make it far too low.", "With under 0.02 states per eV and atom at the Fermi level the sums are unsure, since the k-meshes may miss or misjudge such small pockets of carriers. The valence and conduction bands overlap by next to nothing, if at all, so the number of carriers depends strongly on the temperature.", "A plasma frequency under 0.2 eV may be mostly the k-mesh's noise.", "The remaining notes are on the crystal's structure and ground state.", "The ground state's bands, in r²SCAN+rVV10, touch or overlap only slightly, and that functional can close a real gap."]}, "run_times": {"this_property": ["r²SCAN+rVV10 single point with band energies (8 atoms, 5×5×5 k-mesh, bands at 38 k-points): 21 s on 4 vCPUs (AMD EPYC).", "r²SCAN+rVV10 single point with band energies, 16 runs (8 atoms, 5×5×5 k-mesh): from 11 s (bands at 84 k-points) to 2.2 min (bands at 1,221 k-points) on 16 vCPUs, summing to 15 min.", "BoltzTraP2, band interpolation and Boltzmann transport, 5 runs (8 atoms, 4 bands): from 2 s (38 irreducible k-points) to 9 s (1,221 irreducible k-points) on 4 vCPUs (Intel Xeon), summing to 18 s.", "BoltzTraP2, band interpolation and Boltzmann transport, 2 runs (8 atoms, 4 bands): 52 s (3,520 irreducible k-points) and 7.4 min (9,866 irreducible k-points) on 32 vCPUs (Intel Xeon).", "Together these used 8.3 vCPU-hours."]}}